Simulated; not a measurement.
{"formula": "MoNi4Ru", "space_group": "Cmcm", "property": "Bader charges", "method": {"name": "r²SCAN, with Bader's analysis of the density", "program": "our DFT code", "known_error": "In our tests on over 100 crystals, our DFT code's and VASP's mean charges of an element differed by 0.01 e in the median, and by about 0.3 e at most, in perchlorates, where our DFT code's match a calculation with all the electrons."}, "notes": ["A Bader charge is not an oxidation state: in a salt it's usually smaller, and in an alloy it also counts how the atoms share the space.", "Our own script averages the atoms' charges, and gives any maximum of the density on a bond between two like atoms of a non-metal or metalloid to those atoms.", "Electrons between the atoms, as in an electride, count as an atom's unless the density has a maximum there."], "caution": "The crystal's structure or ground state is in some doubt; see the notes after the results.", "structure": {"cell": {"a": 4.975, "b": 13.995, "c": 4.031}, "sites": [["Mo", "4c", 0, 0.1244, 0.25], ["Ni", "8g", 0.246, 0.4584, 0.25], ["Ni", "8g", 0.2489, 0.292, 0.25], ["Ru", "4c", 0, 0.6251, 0.25]], "relaxed_in": "r²SCAN", "starting_structure": "a calculated one from the Alexandria database"}, "values": {"mean_charges_e": {"Mo": 0.83, "Ni": -0.16, "Ru": -0.21}, "mean_basin_volumes_Å3": {"Mo": 12.8, "Ni": 10.8, "Ru": 14.3}}, "ground_state": {"method": "r²SCAN", "program": "our DFT code", "energy_above_hull_meV_per_atom": 42, "magnetic_order": "ferromagnetic", "kind_of_order_is_decided_in_this_method": false}, "notes_on_the_results": {"notes": ["The remaining notes are on the crystal's structure and ground state.", "The magnetic order is undecided, since the lowest states are too close to rank with confidence. DFT often gives a metal weak moments that the real one lacks, so this one's may not be real."]}, "run_times": {"this_property": ["Our DFT code, r²SCAN single point with Bader charges (12 atoms, 660 k-points, spin-polarised): 55 s on 16 vCPUs (AMD EPYC)."]}}